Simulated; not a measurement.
{"formula": "C4H8Li2O8", "space_group": "P-1", "property": "phonon spectrum", "method": {"name": "harmonic phonons by finite displacements in r²SCAN+rVV10", "program": "The DFT code for the forces and phonopy 4.13 for the interpolation, with our own scripts for the force constants and sums", "known_error": "In our tests of r²SCAN on insulators without moments, the highest optical frequency at Γ, without any longitudinal shift, was typically 1.3% from the measured one (91 crystals) and the entropy at 298 K 1.2% (62), with nine in ten within about 6 and 4%, but one soft polar mode was 30% too low."}, "notes": ["The force constants are from frozen waves at 8 distinct wavevectors, on a superlattice that is at least 12 Å across.", "The LO–TO splitting is from Born charges and ε∞ found by perturbation theory with r²SCAN.", "The optical frequencies at Γ are without the shift of the longitudinal modes.", "The sums over the modes are given whether or not the crystal survives to each temperature, and leave out anharmonicity and thermal expansion.", "An instability between the calculated wavevectors could be missed, as could a weak one to a uniform strain.", "The Debye temperature is that of a Debye spectrum with the same mean frequency, and can lie far from the usual one, which rests on the sound waves.", "The dispersion's lines are in the reciprocal axes of the conventional cell, and run from Γ up to the wave that doubles the primitive cell. A point with * is interpolated, which is least sure for the lowest branches, and can make a real mode imaginary. At ζ = 0 the longitudinal modes have their shift for that direction. Only the lowest and the highest modes are listed, and … stands for the rest.", "Wavevectors q are in the reciprocal axes of the conventional cell.", "The remaining notes are on the crystal's structure and ground state.", "The gap in r²SCAN+rVV10 is typically 20 to 30% too narrow, by our tests."], "caution": "Some of these results are doubtful; see the notes after them.", "values": {"has_imaginary_modes": false, "highest_frequency_cm-1": 3424, "optical_frequencies_at_gamma_cm-1": [66, 94, 100, 104, 116, 116, 128, 131, 132, 136, 155, 165, 174, 178, 178, 187, 189, 197, 209, 217, 221, 226, 227, 232, 241, 254, 257, 263, 280, 287, 291, 306, 323, 328, 360, 382, 387, 408, 409, 418, 422, 438, 455, 485, 486, 495, 511, 515, 528, 536, 546, 557, 565, 575, 581, 594, 614, 614, 623, 710, 710, 737, 738, 764, 768, 809, 828, 830, 842, 850, 864, 865, 871, 885, 897, 900, 907, 910, 924, 971, 976, 984, 1004, 1015, 1022, 1084, 1088, 1147, 1149, 1225, 1228, 1263, 1274, 1305, 1307, 1333, 1338, 1396, 1401, 1418, 1425, 1458, 1464, 1494, 1500, 1594, 1599, 1613, 1647, 1661, 1661, 1682, 1699, 2956, 2962, 2989, 2990, 3007, 3009, 3124, 3140, 3276, 3284, 3341, 3343, 3349, 3355, 3414, 3414], "highest_longitudinal_frequency_at_gamma_cm-1": 3424, "frequencies_at_zone_boundary_cm-1": {"q = (0, 0, 1/2)": [42, 51, 62, 65, 82, 91, 107, 117, 122, 130, 135, 138, 142, 149, 155, 170, 171, 179, 189, 192, 197, 201, 216, 220, 227, 230, 238, 241, 246, 253, 260, 266, 293, 298, 304, 326, 346, 356, 390, 394, 408, 409, 416, 427, 445, 450, 486, 488, 502, 506, 514, 530, 539, 545, 560, 564, 574, 581, 599, 606, 621, 621, 714, 718, 737, 737, 765, 774, 815, 817, 837, 839, 856, 857, 865, 869, 892, 895, 900, 901, 926, 929, 960, 982, 989, 999, 1014, 1020, 1085, 1087, 1146, 1154, 1226, 1226, 1266, 1271, 1306, 1307, 1335, 1339, 1402, 1408, 1417, 1426, 1462, 1465, 1496, 1500, 1591, 1607, 1616, 1647, 1661, 1664, 1683, 1707, 2960, 2976, 2991, 2996, 3009, 3009, 3124, 3163, 3277, 3291, 3345, 3349, 3355, 3355, 3414, 3418], "q = (1/2, 1/2, 1/2)": [47, 68, 77, 87, 94, 95, 109, 117, 118, 121, 124, 134, 138, 143, 150, 156, 171, 185, 186, 197, 203, 205, 209, 215, 219, 230, 242, 248, 256, 262, 268, 268, 289, 305, 311, 319, 334, 350, 382, 392, 406, 409, 418, 422, 438, 453, 488, 491, 499, 524, 526, 534, 540, 547, 554, 566, 570, 577, 597, 612, 618, 622, 701, 715, 733, 734, 778, 778, 821, 824, 836, 838, 842, 849, 870, 876, 889, 896, 897, 905, 921, 929, 954, 987, 990, 1004, 1022, 1025, 1086, 1087, 1147, 1148, 1225, 1227, 1264, 1269, 1305, 1309, 1332, 1342, 1398, 1401, 1422, 1424, 1458, 1464, 1493, 1498, 1615, 1616, 1646, 1647, 1661, 1663, 1664, 1696, 2957, 2967, 2988, 2990, 3007, 3008, 3117, 3145, 3281, 3297, 3350, 3353, 3361, 3374, 3413, 3419], "q = (0, 1/2, 0)": [54, 58, 66, 85, 90, 94, 98, 108, 122, 128, 131, 136, 144, 148, 152, 159, 178, 188, 195, 198, 203, 206, 209, 212, 225, 227, 233, 237, 244, 253, 263, 267, 284, 300, 308, 327, 328, 364, 390, 393, 404, 408, 418, 422, 445, 450, 490, 491, 506, 508, 511, 531, 542, 557, 559, 568, 569, 592, 600, 609, 620, 621, 706, 716, 736, 740, 767, 771, 814, 819, 834, 841, 851, 864, 864, 882, 887, 889, 895, 910, 927, 934, 967, 977, 994, 1000, 1013, 1021, 1087, 1091, 1148, 1148, 1225, 1229, 1266, 1269, 1305, 1307, 1337, 1341, 1395, 1404, 1419, 1424, 1462, 1462, 1495, 1502, 1597, 1604, 1626, 1640, 1659, 1664, 1674, 1714, 2955, 2981, 2990, 3004, 3007, 3008, 3119, 3159, 3276, 3283, 3339, 3345, 3348, 3360, 3414, 3415], "q = (0, 1/2, 1/2)": [58, 61, 64, 80, 90, 92, 107, 110, 117, 123, 128, 132, 148, 153, 165, 168, 179, 181, 187, 193, 197, 208, 210, 214, 217, 224, 230, 242, 242, 246, 268, 288, 292, 295, 322, 325, 328, 353, 378, 385, 405, 413, 422, 423, 444, 452, 489, 493, 503, 512, 522, 522, 551, 551, 559, 561, 569, 589, 601, 614, 619, 620, 707, 715, 736, 736, 766, 772, 810, 829, 833, 841, 854, 863, 867, 878, 890, 893, 900, 904, 920, 922, 967, 981, 988, 1005, 1012, 1024, 1088, 1088, 1147, 1148, 1226, 1227, 1263, 1272, 1305, 1307, 1334, 1340, 1402, 1403, 1418, 1424, 1459, 1463, 1494, 1501, 1599, 1612, 1622, 1636, 1660, 1662, 1671, 1720, 2955, 2968, 2989, 2990, 3008, 3008, 3117, 3158, 3279, 3284, 3340, 3347, 3348, 3359, 3414, 3416], "q = (1/2, 1/2, 0)": [61, 66, 84, 93, 94, 100, 107, 111, 122, 125, 129, 137, 143, 147, 151, 161, 163, 176, 181, 192, 195, 210, 214, 224, 225, 232, 233, 244, 245, 258, 272, 274, 292, 294, 306, 331, 338, 341, 387, 391, 402, 406, 419, 426, 445, 450, 487, 490, 512, 515, 526, 527, 544, 549, 556, 558, 574, 576, 593, 616, 617, 620, 704, 708, 739, 741, 773, 775, 825, 829, 829, 837, 840, 848, 867, 873, 887, 893, 900, 911, 918, 939, 966, 970, 992, 1015, 1016, 1021, 1086, 1088, 1146, 1149, 1225, 1227, 1265, 1268, 1307, 1307, 1336, 1339, 1397, 1402, 1423, 1424, 1460, 1463, 1494, 1498, 1614, 1620, 1647, 1648, 1659, 1664, 1665, 1692, 2958, 2974, 2990, 2992, 3007, 3008, 3118, 3142, 3281, 3296, 3352, 3356, 3366, 3367, 3412, 3419], "q = (1/2, 0, 1/2)": [62, 70, 72, 81, 94, 96, 108, 112, 116, 126, 126, 143, 144, 152, 156, 160, 164, 176, 179, 201, 207, 211, 211, 217, 222, 223, 226, 247, 251, 260, 276, 284, 288, 291, 313, 323, 336, 350, 389, 389, 398, 408, 418, 422, 450, 452, 482, 488, 508, 508, 521, 523, 548, 551, 554, 559, 573, 586, 599, 608, 614, 620, 708, 709, 732, 735, 772, 792, 824, 828, 832, 836, 842, 851, 869, 869, 885, 897, 897, 908, 918, 941, 966, 974, 989, 1014, 1017, 1019, 1085, 1086, 1144, 1152, 1225, 1228, 1268, 1268, 1307, 1309, 1335, 1336, 1397, 1405, 1419, 1424, 1458, 1467, 1494, 1498, 1598, 1624, 1639, 1655, 1661, 1661, 1670, 1688, 2959, 2972, 2990, 2992, 3007, 3008, 3119, 3137, 3281, 3296, 3351, 3355, 3359, 3386, 3412, 3419], "q = (1/2, 0, 0)": [65, 72, 81, 87, 90, 94, 103, 120, 122, 123, 135, 139, 148, 149, 158, 162, 167, 175, 177, 194, 197, 206, 207, 212, 216, 232, 235, 246, 251, 263, 267, 271, 298, 302, 316, 329, 337, 346, 381, 389, 405, 413, 417, 428, 439, 454, 485, 486, 502, 508, 521, 528, 545, 552, 555, 565, 567, 586, 597, 608, 615, 620, 704, 709, 737, 747, 763, 787, 816, 823, 841, 841, 849, 857, 868, 877, 892, 895, 898, 898, 920, 926, 954, 989, 990, 1004, 1021, 1022, 1084, 1086, 1147, 1149, 1224, 1229, 1265, 1271, 1306, 1309, 1331, 1340, 1398, 1404, 1418, 1425, 1462, 1462, 1493, 1500, 1601, 1626, 1643, 1655, 1662, 1662, 1668, 1685, 2958, 2967, 2988, 2990, 3006, 3009, 3121, 3136, 3282, 3295, 3348, 3353, 3371, 3382, 3413, 3420]}, "dispersion_cm-1": {"(ζ, 0, 0)": {"ζ = 0": [0, 0, 0, 66, 94, 100, 104, 116, 116, 128, 131, 132, 136, 156, 165, 175, 178, "…", 3349, 3351, 3390, 3414, 3420], "ζ = 1/4*": [40, 48, 75, 77, 92, 94, 108, 116, 118, 122, 126, 139, 140, 150, 159, "…", 3349, 3361, 3387, 3413, 3420], "ζ = 1/2": [65, 72, 81, 87, 90, 94, 103, 120, 122, 123, 135, 139, 148, 149, 158, "…", 3353, 3371, 3382, 3413, 3420]}, "(0, ζ, 0)": {"ζ = 0": [0, 0, 0, 66, 94, 100, 104, 116, 116, 128, 131, 132, 137, 160, 165, 174, 178, "…", 3343, 3349, 3358, 3414, 3415], "ζ = 1/4*": [30, 40, 56, 66, 92, 100, 106, 111, 117, 127, 129, 133, 139, 156, 157, "…", 3345, 3348, 3359, 3414, 3415], "ζ = 1/2": [54, 59, 66, 85, 90, 94, 98, 108, 122, 128, 131, 136, 144, 148, 152, "…", 3345, 3348, 3360, 3414, 3415]}, "(0, 0, ζ)": {"ζ = 0": [0, 0, 0, 66, 95, 100, 104, 116, 116, 128, 131, 133, 139, 155, 165, 174, 178, "…", 3349, 3355, 3355, 3414, 3418], "ζ = 1/4*": [26, 30, 55, 68, 80, 92, 108, 115, 121, 129, 131, 136, 140, 151, 160, "…", 3349, 3355, 3355, 3414, 3418], "ζ = 1/2": [42, 51, 62, 65, 82, 91, 107, 117, 121, 130, 135, 138, 142, 149, 155, "…", 3349, 3355, 3355, 3414, 3418]}}, "density_of_states": {"bin_width_cm-1": 200, "percent_of_modes": [15, 15, 14, 7, 13, 5, 7, 6, 6, 0, 0, 0, 0, 0, 3, 3, 5, 2]}, "mean_frequency_cm-1": 1004, "mean_frequency_by_element_cm-1": {"Li": 418, "H": 1708, "C": 944, "O": 477}, "debye_temperature_of_the_mean_frequency_K": 1927, "widest_gap_cm-1": 1233, "branch_groups": [{"branches": 38, "range_cm-1": [0, 366], "kinetic_energy_percent": {"O": 76, "C": 11}}, {"branches": 6, "range_cm-1": [378, 428], "kinetic_energy_percent": {"Li": 52, "O": 40}}, {"branches": 2, "range_cm-1": [438, 456], "kinetic_energy_percent": {"O": 73, "Li": 12}}, {"branches": 16, "range_cm-1": [482, 623], "kinetic_energy_percent": {"O": 33, "Li": 30, "C": 20, "H": 16}}, {"branches": 4, "range_cm-1": [701, 750], "kinetic_energy_percent": {"H": 52, "O": 27, "C": 18}}, {"branches": 2, "range_cm-1": [763, 792], "kinetic_energy_percent": {"H": 69, "O": 18, "C": 12}}, {"branches": 14, "range_cm-1": [809, 941], "kinetic_energy_percent": {"H": 54, "C": 28, "O": 18}}, {"branches": 6, "range_cm-1": [948, 1025], "kinetic_energy_percent": {"H": 60, "C": 22, "O": 18}}, {"branches": 2, "range_cm-1": [1084, 1091], "kinetic_energy_percent": {"C": 54, "O": 30, "H": 16}}, {"branches": 2, "range_cm-1": [1144, 1156], "kinetic_energy_percent": {"C": 67, "O": 22, "H": 11}}, {"branches": 2, "range_cm-1": [1224, 1229], "kinetic_energy_percent": {"H": 80, "C": 18}}, {"branches": 2, "range_cm-1": [1263, 1276], "kinetic_energy_percent": {"H": 63, "C": 33}}, {"branches": 2, "range_cm-1": [1305, 1309], "kinetic_energy_percent": {"H": 82, "C": 16}}, {"branches": 2, "range_cm-1": [1331, 1342], "kinetic_energy_percent": {"H": 79, "C": 18}}, {"branches": 4, "range_cm-1": [1395, 1431], "kinetic_energy_percent": {"C": 39, "O": 31, "H": 30}}, {"branches": 2, "range_cm-1": [1458, 1469], "kinetic_energy_percent": {"C": 45, "H": 33, "O": 22}}, {"branches": 2, "range_cm-1": [1493, 1504], "kinetic_energy_percent": {"H": 72, "C": 20}}, {"branches": 8, "range_cm-1": [1591, 1720], "kinetic_energy_percent": {"H": 48, "C": 35, "O": 17}}, {"branches": 6, "range_cm-1": [2953, 3022], "kinetic_energy_percent": {"H": 93}}, {"branches": 1, "range_cm-1": [3116, 3124], "kinetic_energy_percent": {"H": 93}}, {"branches": 1, "range_cm-1": [3136, 3182], "kinetic_energy_percent": {"H": 93}}, {"branches": 2, "range_cm-1": [3276, 3314], "kinetic_energy_percent": {"H": 94}}, {"branches": 4, "range_cm-1": [3339, 3395], "kinetic_energy_percent": {"H": 93}}, {"branches": 2, "range_cm-1": [3412, 3424], "kinetic_energy_percent": {"H": 95}}], "zero_point_energy_meV_per_atom": 186.8, "vibrational_free_energy_meV_per_atom": {"50 K": 187, "100 K": 186, "200 K": 181, "298 K": 172, "600 K": 122, "1000 K": 15}, "vibrational_entropy_J_per_K_mol_atoms": {"50 K": 0.8, "100 K": 2.8, "200 K": 7.0, "298 K": 10.9, "600 K": 20.7, "1000 K": 30.2}, "isochoric_heat_capacity_J_per_K_mol_atoms": {"50 K": 1.7, "100 K": 4.3, "200 K": 8.2, "298 K": 11.1, "600 K": 16.8, "1000 K": 20.2}, "isochoric_specific_heat_at_298_K_J_per_g_K": 1.24, "mean_on_site_force_constant_N_per_m": {"Li": 80, "H": 239, "C": 830, "O": 473}, "rms_displacement_along_one_axis_at_298_K_Å": {"Li": 0.138, "H": 0.168, "C": 0.113, "O": 0.135}, "rms_displacement_along_one_axis_at_0_K_Å": {"Li": 0.086, "H": 0.129, "C": 0.057, "O": 0.07}, "rms_displacement_by_axis_at_298_K_Å": {"Li": {"a": 0.132, "b": 0.135, "c": 0.138}, "H": {"a": 0.164, "b": 0.172, "c": 0.169}, "C": {"a": 0.111, "b": 0.115, "c": 0.108}, "O": {"a": 0.127, "b": 0.144, "c": 0.131}}}, "structure": {"cell": {"a": 6.07, "b": 7.18, "c": 8.918, "alpha": 103.93, "beta": 91.16, "gamma": 100.55}, "sites": [["Li", "2i", 0.1472, 0.3957, 0.395], ["Li", "2i", 0.1608, 0.0025, 0.7727], ["H", "2i", 0.0984, 0.2337, 0.1085], ["H", "2i", 0.1371, 0.7062, 0.8523], ["H", "2i", 0.1344, 0.5829, 0.1282], ["H", "2i", 0.2226, 0.1633, 0.5191], ["H", "2i", 0.2565, 0.9187, 0.1267], ["H", "2i", 0.4497, 0.3071, 0.5526], ["H", "2i", 0.4684, 0.4872, 0.1985], ["H", "2i", 0.4582, 0.0728, 0.3495], ["C", "2i", 0.1028, 0.7469, 0.3566], ["C", "2i", 0.2496, 0.6754, 0.2253], ["C", "2i", 0.3807, 0.8447, 0.1669], ["C", "2i", 0.4948, 0.2369, 0.9741], ["O", "2i", 0.0096, 0.1282, 0.6586], ["O", "2i", 0.0128, 0.7554, 0.812], ["O", "2i", 0.1002, 0.6702, 0.4693], ["O", "2i", 0.2851, 0.1837, 0.9679], ["O", "2i", 0.3381, 0.2349, 0.4668], ["O", "2i", 0.3872, 0.5641, 0.2811], ["O", "2i", 0.3858, 0.6446, 0.9132], ["O", "2i", 0.4654, 0.0236, 0.7185]], "relaxed_in": "r²SCAN+rVV10", "starting_structure": "a measured one from the Crystallography Open Database"}, "ground_state": {"method": "r²SCAN+rVV10", "program": "dft", "energy_above_hull_meV_per_atom": 91, "magnetic_order": "none"}, "notes_on_the_results": {"notes": ["The zone's boundary is listed only where a wave doubles the cell. The softest mode there has 68% of its kinetic energy on O and 21% on C.", "The displacements are rough, since they rest on long waves that slide layers, chains or molecules past one another."]}, "run_times": {"this_property": ["r²SCAN+rVV10 single point, 595 runs: from 6 s (44 atoms, 48 k-points) to 47 s (88 atoms, 24 k-points) on 16 vCPUs, summing to 3.9 h.", "r²SCAN DFPT permittivity and Born charges with their ground state (44 atoms, 36 k-points, further k-points of its own for the field's response): 34 s on 16 vCPUs (Intel Xeon).", "phonopy, phonon spectrum and thermal properties from given force constants (44 atoms): 24 s on 4 vCPUs (AMD EPYC).", "phonopy, phonon density of states from given force constants (44 atoms): 8 s on 4 vCPUs (AMD EPYC).", "phonopy, phonon dispersion from given force constants (44 atoms): 2 s on 4 vCPUs (AMD EPYC).", "Together these used 62 vCPU-hours."]}}